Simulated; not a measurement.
{"film": "RuSi", "face": "CsCl-type RuSi(110)", "precursor": "[RuCl2(CO)3]2", "co_reactants": ["SiH3N(CH3)2"], "about": "A calculated cycle of thermal atomic layer deposition (ALD), in growth on one face of the film itself, so it says nothing of nucleation on another material. Its values are calculated, and use a measurement only where they say so. The precursor and the process may never have been tried, and volatility wasn't calculated. * marks an adsorbed species, (g) a gas and (s) a solid. Formulas show which atoms are joined, and no multiple bonds.", "caveat": "In rev-vdW-DF2's tests of this slab with Cl, CO and an adatom, a finer k-mesh than the energies' moved an energy of adsorption by up to 0.03 eV (1.5%), a wider cell (where the site was the same) by 0.02 eV (1.1%), and more held layers by 0.04 eV (2.2%), where the percentages are of those energies' mean size. The film is taken to be this form of the crystal, though it may grow in another, or be amorphous.", "series": ["Thermal ALD on CsCl-type RuSi(110) with SiH3N(CH3)2, in which the metal's precursor changes", "Thermal ALD on CsCl-type RuSi(110) from [RuCl2(CO)3]2, in which the co-reactant changes", "Thermal ALD from [RuCl2(CO)3]2 and SiH3N(CH3)2, in which the film or its face changes"], "conditions": "[RuCl2(CO)3]2 at 10 Pa for 2 s, then SiH3N(CH3)2 at 100 Pa for 10 s, each followed by 5 s in vacuum. Single RuCl2(CO)3 units are in equilibrium with larger molecules, which are taken to land as such units with no barrier.", "method": {"slab": "The slab was cut from the crystal at rev-vdW-DF2's lattice (a = 2.931 Å), and is 6.3 Å thick, with its lowest 50% of atoms held and Ru and Si outermost. In rev-vdW-DF2 it had the lowest surface energy of 8 endings of 5 low-index faces that aren't polar, each in its smallest cell, at chemical potentials midway between those of the film's equilibria with its two neighbouring solids.", "dft": "Plane-wave PAW DFT in our DFT code. Each adsorbed fragment and each step was calculated alone on a slab about 11 to 14 Å wide. Learned potentials proposed poses and paths, and rev-vdW-DF2 gave the structures and the adsorbates' harmonic vibrations. r²SCAN+rVV10, optB88-vdW and RPBE are single points on those. optB88-vdW is close kin to rev-vdW-DF2, so their agreement shows little. RPBE has no dispersion, and can leave a molecule unbound on those structures, which acts as a false barrier to its landing, so its kinetics means little for bulky precursors.", "network": "The steps were listed by rule: the loss of each ligand, the scissions of small fragments, chosen transfers of H and of ligands, and the ways to volatile products. A step outside that list may be faster. A metal complex or silane that any of our cycles doses is taken only in the pose in which it lands, even where a step makes it on the face. Some have a form that is lower by 0.2 to about 2 eV, so such a step can be far too slow. A larger ligand breaks down only by the one or two routes that a rough search with the learned potential PET-MAD found easiest, and takes H in one order. That choice matters: for one Ru precursor, adding other cycles' carbon fragments cut the growth 7 to 600 times, and the precursor's own deposition thousands of times.", "rates": "Harmonic transition-state theory, on the adsorbates' own modes less a saddle's lowest, with those under 50 cm⁻¹ raised to that, and ideal gases with their full entropy. There's no tunnelling, and equivalent paths count once. Diffusion and a molecule's landing in its adsorbed state are assumed to have no barrier. An atom joins or leaves a solid, with no barrier, as a bare adatom. On a flat face a lone one usually lies well above the solid, so the last ligand may leave more easily at a real step or island. A metal atom can also do so with one of the face's O, as at a kink, and in a further run with one halogen. Either can give etching, which may or may not be real. Where DFT's layers of a compound film's own elements, or of Al or Zn, gather into islands, atoms also pass straight between those and the solids, which can speed etching as well as growth, though a step's values are a lone adatom's. Other atoms first have to leave theirs.", "simulation": "Our own mean-field rate equations, with 15 sites a nm² and nothing fitted to measurements, ran from the clean face for up to 100 cycles. Residues can go on building up for thousands, so even a growth that isn't marked as still changing may later fall, or stop. By-products never return, one with a metal, Si or B but no C or H leaves no faster than its vapour pressure in that functional allows (where it isn't also a reactant, and the calculated solids and 100 Pa of O2 can make it up; RPBE's is often many powers of ten above the others', and can give false etching), and the face keeps its structure. In a cycle, residues stay on top and block the face, and a solid that their chemical potentials favour is only noted. The precursor was also run by itself, on the steps that all its cycles on this face share, and once more with its metal's carbides, nitrides, oxides and phosphides free to grow and one atomic layer of the film within reach. Any carbon of its own can also become graphite, with no barrier, in a third such run, and in no other. In those three its own O, and its N except on a nitride, are crowded as its other fragments are. No other solid has a surface of its own, so the model can miss the growth of an oxide that ends a real window. The cycles ended sooner only where they repeated exactly, or were very slow to integrate. Any others are marked as still changing if their deposit varied by over 5% plus 0.005 atoms a nm² in the last 30, unless they swing. A swing's mean can depend on the time steps. The metal and each calculated compound of the film's two elements can grow, with no barrier to nucleation or to mixing, though a bare metal atom reaches a compound only through its pure solid, and one atomic layer of the earlier film can react in each cycle, or in the whole of a reactant's run by itself. Many windows rest on that depth. Si or B that nothing takes up stays adsorbed, so its dose limits itself by assumption. Bare foreign adatoms that are under 1e-20 a site name no solid, unless the face also holds islands of them, or bare carbon chains. A gas whose solids weren't calculated is assumed to have another halide's vapour pressure: RuCl3 takes RuI3's. In rev-vdW-DF2 at 300 °C, 37 pairs of one metal's like chlorides, bromides and iodides, of which at least one was under 100 Pa, differed by a mean 0.8 powers of ten (6% of the free energy of vaporisation), and Mo's and Rh's fluorides by up to 4.", "crowding": "A fragment's binding weakens as in DFT's layers of it, or of one with the same two or more atoms other than H, and steeply beyond the densest, which a small cell can make too sharp for a large ligand. Any other, and NH3, is raised by the layer's spreading pressure times its van der Waals footprint, and if it's volatile by at most its binding. Any attraction in DFT's layers is left out, unless single atoms gather into islands. A gas with a calculated vapour pressure counts as volatile above 1e-4 Pa, a sharp switch that can itself start or stop the growth. Only this cycle's own layers lend their curves, so another cycle on this face may crowd the same fragment differently. A molecule that may lie on top of the layer takes almost no room, so one that evaporates slowly can pile up past a layer. A metal complex's saddle is raised as its reactants are, and any other by the mean of its two sides. There are no hydrogen bonds between unlike species, so NH3 and H2O are hindered too much. In 5678 of our rev-vdW-DF2 calculations of a fragment or a saddle in a layer of another, made after this rule was chosen, the mean rise was 0.52 eV, and 0.80 eV by this rule, whose mean error was 0.50 eV (77% of the rises' mean size). 40% of those layers were of O, CO, Cl or F, and 75% on pure metals. A full layer can jam, since a step's products need their whole size in it, which can give a false lack of growth. Growth can be very sensitive to those sizes: making one residue 7% smaller cut one cycle's a hundredfold, and giving fragments that differ only in H their own sizes, in place of one, moved some onsets by over 200 K, in several functionals alike. The model also assumes that H crowds only H, that bare metal atoms crowd only each other, that a co-reactant's own O, N, halogen, Si, B, Al or Zn species crowd only each other (but for O beside a halide or oxide precursor), and that all the rest crowd each other. In DFT's layers those groups do crowd each other. The assumption stands in for a real layer's defects and for reactions on top of it, so the groups' amounts can add up to more than a real face holds. One further run has a single group. Where a layer was calculated in two cells, and its lone fragment binds more strongly in the wider one than in the narrower, that gain is left out, as is any smaller repulsion."}, "checks_against_measurements": ["This model missed our pass mark against published processes (70% of each outcome right, and temperatures within 50 K, better than guessing their median and 75% in order). So did an earlier version, whose cases guided its changes. It ran at its own doses, on flat faces, and is fitted to no case, but wasn't built blind to any. Growth counted, self-limited or not, at any temperature that the paper tried, unless one foreign solid stayed favoured. The figures are rev-vdW-DF2's. Its new cases are too few for a pass. Of 6 processes that grew the metal, it grew it in 3, but all of those are just old cases with one more dose. In 6 that grew an oxide or a nitride, it grew no metal, but nothing else either. For 7 precursors, its temperatures of decomposition were a mean 219 K from the published ones (42% of the absolute temperature; +162 K with its sign), or 120 K (23%; +40 K) if their carbon can become graphite, against 85 K for guessing their median. Many of the published ones are only upper bounds, and one is disputed. On the old cases, which are no test of the changes, it grew the metal in 19 of the 24 that did (RPBE in 4, and rev-vdW-DF2 in 2 if every adsorbate crowds every other), and wrongly in 3 of the 11 that didn't. It was off by 78 K (16%; +58 K) in 18 lowest reported temperatures of growth, against 47 K for guessing, and by 267 K (50%; +255 K) in 8 of decomposition, or 126 K (24%; +37 K) with graphite, against 86 K. Temperatures outside 50 to 650 °C count as those ends, and without graphite 9 of the 15 precursors didn't decompose below 650 °C. Most of the processes that grew the metal burn the ligands of Ru, Rh or Ir, and none confirms the model's growth from a chloride, or of a silicide or an aluminide.", "Against the tabulated enthalpies of 26 whole reactions of 12 precursors (halides, carbonyls and RuO₄), for each molecule of precursor, the mean absolute error was 1.57 eV (47% of the mean size) in rev-vdW-DF2, 1.59 (47%) in r²SCAN+rVV10, 1.94 (57%) in optB88-vdW and 1.76 (52%) in RPBE. Every one was too far uphill in every method, so the methods' spread doesn't show this error. VASP repeated three of them in all but RPBE, and was a further 0.05 to 0.36 eV uphill (2% to 13% of the error). In rev-vdW-DF2, 93 differences between them of over 0.3 eV (5.1 on average) were 15% off, and 95% had the right sign. So rev-vdW-DF2 missed our pass mark (0.5 eV and 15%). For 3 that burn two precursors' ligands, the mean absolute error was 5.53 eV (8.9% of the mean size) in rev-vdW-DF2, 4.46 (7.1%) in r²SCAN+rVV10, 5.67 (9.1%) in optB88-vdW and 4.88 (7.8%) in RPBE. So rev-vdW-DF2 missed our pass mark (the same).", "Against 15 barriers of small molecules on Ru, Rh, Ir and NiAl, derived from measurements (three are those of functionals that match molecular beams, one of them RPBE), the mean absolute error was 0.41 eV (46% of the mean size) in rev-vdW-DF2, 0.50 (55%) in r²SCAN+rVV10, 0.35 (39%) in optB88-vdW and 0.16 (18%) in RPBE. On average rev-vdW-DF2 put the 7 from the gas 0.56 eV (77%) too low, the 5 splittings on the surface 0.29 eV (31%) too low and the 3 recombinations 0.28 eV (22%) too high. In rev-vdW-DF2, 29 differences between them of over 0.2 eV (0.87 on average) were 58% off, and 86% had the right sign. So rev-vdW-DF2 missed our pass mark (0.2 eV and 25%, with differences under 50% off and 85% right in sign). RPBE met it. Trends between faces are barely tested. No measured case had a halogen, a precursor or a large ligand, or was on Mo or a silicide.", "Against 9 binding energies of H, O and small molecules on Ru, Rh and Ir, derived from measurements, the mean absolute error was 0.33 eV (29% of the mean size) in rev-vdW-DF2, 0.49 (43%) in r²SCAN+rVV10, 0.33 (29%) in optB88-vdW and 0.29 (25%) in RPBE. In rev-vdW-DF2, all of them were too strong. RPBE's error is mostly that of NH₃ and two alkanes, which it binds too weakly or not at all. In rev-vdW-DF2, 7 differences between them of over 0.2 eV (0.61 on average) were 25% off, and 100% had the right sign. So rev-vdW-DF2 missed our pass mark (0.2 eV and 25%, with differences under 50% off and 85% right in sign). Trends between faces are barely tested. No measured case had a halogen, a precursor or a large ligand, or was on Mo or a compound."], "this_network": {"fragments": 95, "steps": {"with a saddle": 156, "with no saddle on their lowest proposed path": 1, "with an estimated top": 3, "dropped, since a fragment of theirs falls apart by itself": 1}, "layers": 22}, "how_steps_are_given": "Each functional's list is the reaction energy and the barrier (electronic, in eV), and log10 of the rate constant per second at 200, 300 and 400 °C. All are for the bare face, and count from reactants that lie apart, so crowding changes them. A rate is the constant times each reactant's coverage, and a landing's is for one site at its dose's pressure. The bonds and the prefactor are rev-vdW-DF2's, and the prefactor goes with the electronic barrier at 300 °C. The lists of fastest steps rank only scissions, chosen transfers and desorption, and not additions or most other reverse steps, which may be faster.", "cycle": {"simulation": "rev-vdW-DF2's at 225 °C", "outcome": "self-limited growth, off the film's composition, with solid C favoured; a dose converts or removes nearly all of the main solid within reach, so the amounts may depend on that assumed depth", "its last cycle's balance for each Ru atom, to two figures, without traces but with side reactions, which an endless supply of gas can make huge": "0.078 [RuCl2(CO)3]2(g) + 0.84 RuCl2(CO)3(g) + 2.3 SiH3N(CH3)2(g) → 0.5 Ru2Si3(s) + 0.42 SiHCl3(g) + 2.2 CH3NCH2(g) + 0.32 SiCl2(g) + 0.056 HCN(g) + 3 CO(g) + 4.4 H2(g)", "route": "One closed route along that cycle's net flows, for one unit of Ru2Si3. Others run beside it, so its net reaction needn't be the balance.", "net": {"reaction": "2 RuCl2(CO)3(g) + 13/3 SiH3N(CH3)2(g) → Ru2Si3(s) + 4/3 SiHCl3(g) + 13/3 CH3NCH2(g) + 6 CO(g) + 8 H2(g)", "electronic energy, and free energy at 200, 300 and 400 °C with each gas at 1 bar, in eV": {"rev-vdW-DF2": [4.06, -5.26, -6.93, -8.6], "r²SCAN+rVV10": [4.89, -4.43, -6.1, -7.77], "optB88-vdW": [4.51, -4.82, -6.48, -8.15], "RPBE": [3.42, -5.9, -7.56, -9.23]}, "agreement": "The functionals agree on the sign at 300 °C, where they differ by up to 1.46 eV, or 22% of its mean size.", "by_other_methods": {"about": "Enthalpy at 298 K, partly from measurement. The gases and the solid's free atoms are in each method, in Gaussians, with rev-vdW-DF2's vibrations. The atoms condense by their elements' measured enthalpies of sublimation (CRC Handbook, 2000), and a compound forms from its elements in rev-vdW-DF2. It has no spin–orbit coupling, whose lowering of a heavy atom would put deposition further downhill. No rate or simulation uses it. Against the tabulated enthalpies of 12 reductions of gaseous halides and oxides by H₂, the mean absolute error was 0.46 eV (20% of the mean size) in ωB97M-V, 0.55 (23%) in ωB97M(2) and 0.35 (15%) in CCSD(T). So ωB97M-V missed our pass mark (0.5 eV and 15%). On the 26 reactions by which the slabs' methods were checked, the mean absolute error was 0.72 eV (21% of the mean size) in ωB97M-V, 0.85 (25%) in ωB97M(2) and 0.32 (9.4%) in CCSD(T). On the 3 that burn ligands, the mean absolute error was 1.68 eV (2.7% of the mean size) in ωB97M-V, 1.68 (2.7%) in ωB97M(2) and 0.32 (2.1%) in CCSD(T) (on the 1 that gave a value). No scored case had Rh or Ir.", "enthalpy_at_25_°C_eV": {"CCSD(T)": 0.7, "ωB97M-V": 0.63, "ωB97M(2)": 1.97}}}, "doses": [{"dose": "[RuCl2(CO)3]2", "sum": "2 RuCl2(CO)3(g) + 10/3 Si* → 2 RuSi(s) + 4/3 SiCl3* + 6 CO(g)", "steps": [{"step": "RuCl2(CO)3(g) → RuCl2(CO)3*", "times": "2", "rev-vdW-DF2": [-3.15, 0.0, 1.3, 2.9, 3.6], "r²SCAN+rVV10": [-3.37, 0.0, 0.2, 2.0, 3.1], "optB88-vdW": [-3.1, 0.0, 0.9, 2.5, 3.5], "RPBE": [-1.18, 0.0, 3.7, 3.7, 3.6]}, {"step": "RuCl2(CO)3* → RuCl(CO)3* + Cl*", "times": "2", "rev-vdW-DF2": [-0.16, 0.28, 10.1, 10.6, 11.0], "r²SCAN+rVV10": [-0.17, 0.27, 10.2, 10.7, 11.0], "optB88-vdW": [-0.14, 0.28, 10.1, 10.6, 10.9], "RPBE": [-0.24, 0.19, 11.0, 11.4, 11.6], "bonds_at_the_saddle": "Ru–Cl 3.28 Å", "log10_prefactor": 13.0}, {"step": "RuCl(CO)3* → RuCl(CO)2* + CO*", "times": "2", "rev-vdW-DF2": [-0.46, 0.22, 10.6, 11.0, 11.3], "r²SCAN+rVV10": [-0.52, 0.28, 10.0, 10.5, 10.9], "optB88-vdW": [-0.43, 0.22, 10.7, 11.1, 11.4], "RPBE": [-0.65, 0.15, 11.4, 11.7, 11.9], "bonds_at_the_saddle": "Ru–C 3.30 Å", "log10_prefactor": 13.0}, {"step": "RuCl(CO)2* → RuCl(CO)* + CO*", "times": "2", "rev-vdW-DF2": [-0.05, 4.3, 5.7, 6.7], "r²SCAN+rVV10": [-0.1, 0.9, 3.1, 4.7, 5.9], "optB88-vdW": [-0.07, 0.77, 4.5, 5.9, 6.9], "RPBE": [-0.12, 0.92, 2.9, 4.6, 5.8], "bonds_at_the_saddle": "Ru–C 2.48 Å", "log10_prefactor": 12.7}, {"step": "RuCl(CO)* → RuCl* + CO*", "times": "2", "rev-vdW-DF2": [0.25, 0.8, 3.9, 5.4, 6.4], "r²SCAN+rVV10": [0.33, 0.88, 3.1, 4.7, 5.8], "optB88-vdW": [0.24, 0.83, 3.6, 5.1, 6.1], "RPBE": [0.09, 0.98, 2.0, 3.8, 5.1], "bonds_at_the_saddle": "Ru–C 2.41 Å", "log10_prefactor": 12.4}, {"step": "RuCl* → Ru* + Cl*", "times": "2", "rev-vdW-DF2": [0.81, 0.86, 3.4, 5.0, 6.1], "r²SCAN+rVV10": [0.69, 0.73, 4.7, 6.1, 7.0], "optB88-vdW": [0.83, 0.86, 3.4, 5.0, 6.1], "RPBE": [0.95, 0.96, 2.3, 4.1, 5.4], "bonds_at_the_saddle": "Ru–Cl 4.24 Å", "log10_prefactor": 12.5}, {"step": "CO* → CO(g)", "times": "6", "rev-vdW-DF2": [1.77, 1.77, -2.3, 0.8, 3.0], "r²SCAN+rVV10": [1.87, 1.87, -3.4, -0.1, 2.2], "optB88-vdW": [1.72, 1.72, -1.7, 1.3, 3.4], "RPBE": [1.4, 1.4, 1.7, 4.1, 5.7], "log10_prefactor": 16.4}, {"step": "Ru* → Ru(s)", "times": "2", "reaction_energy_eV": {"rev-vdW-DF2": -1.86, "r²SCAN+rVV10": -1.65, "optB88-vdW": -1.77, "RPBE": -1.63}}, {"step": "2/3 Ru(s) + Si* → 1/3 Ru2Si3(s)", "times": "3", "reaction_energy_eV": {"rev-vdW-DF2": -1.12, "r²SCAN+rVV10": -1.31, "optB88-vdW": -1.09, "RPBE": -1.26}}, {"step": "Ru2Si3(s) → 2 RuSi(s) + Si*", "reaction_energy_eV": {"rev-vdW-DF2": 0.74, "r²SCAN+rVV10": 0.75, "optB88-vdW": 0.87, "RPBE": 0.83}}, {"step": "Cl* + Si* → SiCl*", "times": "4/3", "rev-vdW-DF2": [-0.71, 0.11, 11.0, 11.2, 11.4], "r²SCAN+rVV10": [-0.86, 0.13, 10.8, 11.1, 11.2], "optB88-vdW": [-0.72, 0.08, 11.3, 11.5, 11.6], "RPBE": [-1.0, 0.05, 11.7, 11.8, 11.8], "bonds_at_the_saddle": "Si–Cl 2.49 Å", "log10_prefactor": 12.2}, {"step": "SiCl* + Cl* → SiCl2*", "times": "4/3", "rev-vdW-DF2": [-0.42, 0.13, 10.8, 11.0, 11.2], "r²SCAN+rVV10": [-0.42, 0.17, 10.4, 10.7, 10.9], "optB88-vdW": [-0.49, 0.09, 11.2, 11.4, 11.5], "RPBE": [-0.52, 0.13, 10.8, 11.0, 11.2], "bonds_at_the_saddle": "Si–Cl 2.58 Å", "log10_prefactor": 12.2}, {"step": "SiCl2* + Cl* → SiCl3*", "times": "4/3", "rev-vdW-DF2": [-0.38, 0.42, 7.9, 8.7, 9.3], "r²SCAN+rVV10": [-0.47, 0.43, 7.9, 8.7, 9.2], "optB88-vdW": [-0.44, 0.36, 8.6, 9.3, 9.7], "RPBE": [-0.43, 0.38, 8.4, 9.1, 9.6], "bonds_at_the_saddle": "Si–Cl 4.38 Å", "log10_prefactor": 12.4}]}, {"dose": "SiH3N(CH3)2", "sum": "2 RuSi(s) + 13/3 SiH3N(CH3)2(g) + 4/3 SiCl3* → Ru2Si3(s) + 4/3 SiHCl3(g) + 13/3 CH3NCH2(g) + 8 H2(g) + 10/3 Si*", "steps": [{"step": "SiH3N(CH3)2(g) → SiH3N(CH3)2*", "times": "13/3", "rev-vdW-DF2": [-2.11, 0.0, 5.0, 4.9, 4.9], "r²SCAN+rVV10": [-2.32, 0.0, 5.0, 4.9, 4.9], "optB88-vdW": [-1.94, 0.0, 5.0, 4.9, 4.9], "RPBE": [-0.89, 0.0, 5.0, 4.9, 4.9]}, {"step": "SiH3N(CH3)2* → SiH2N(CH3)2* + H*, with no saddle by assumption", "times": "13/3", "note": "Many starts of SiH3N(CH3)2* fell apart as they relaxed on the learned potential PET-MAD, so the simulation lets it split and rejoin with no saddle, beside any path that has one. DFT didn't test that.", "reaction_energy_eV": {"rev-vdW-DF2": -0.07, "r²SCAN+rVV10": -0.03, "optB88-vdW": -0.1, "RPBE": -0.06}}, {"step": "SiH2N(CH3)2* → SiHN(CH3)2* + H*", "times": "13/3", "rev-vdW-DF2": [0.17, 0.48, 9.1, 9.9, 10.5], "r²SCAN+rVV10": [0.23, 0.59, 8.0, 9.0, 9.7], "optB88-vdW": [0.16, 0.49, 9.0, 9.9, 10.5], "RPBE": [0.18, 0.51, 8.8, 9.7, 10.3], "bonds_at_the_saddle": "Si–H 3.47 Å", "log10_prefactor": 14.2}, {"step": "SiHN(CH3)2* → SiN(CH3)2* + H*", "times": "13/3", "rev-vdW-DF2": [0.06, 0.4, 11.3, 11.9, 12.4], "r²SCAN+rVV10": [-0.03, 0.36, 11.7, 12.3, 12.7], "optB88-vdW": [0.17, 0.53, 9.9, 10.8, 11.4], "RPBE": [-0.24, 0.12, 13.0, 13.1, 13.1], "bonds_at_the_saddle": "Si–H 3.39 Å", "log10_prefactor": 15.4}, {"step": "SiN(CH3)2* → N(CH3)2* + Si*", "times": "13/3", "rev-vdW-DF2": [1.07, 1.23, -0.7, 1.5, 3.1], "r²SCAN+rVV10": [1.25, 1.48, -3.3, -0.6, 1.3], "optB88-vdW": [1.01, 1.1, 0.7, 2.7, 4.1], "RPBE": [1.55, 1.55, -4.1, -1.2, 0.8], "bonds_at_the_saddle": "N–Si 2.65 Å", "log10_prefactor": 12.4}, {"step": "N(CH3)2* → CH3NCH2* + H*", "times": "13/3", "rev-vdW-DF2": [0.12, 0.7, 6.3, 7.4, 8.2], "r²SCAN+rVV10": [0.13, 0.69, 6.5, 7.6, 8.3], "optB88-vdW": [0.24, 0.87, 4.6, 6.0, 7.0], "RPBE": [0.3, 0.89, 4.4, 5.8, 6.9], "bonds_at_the_saddle": "C–H 1.55 Å", "log10_prefactor": 13.6}, {"step": "SiCl3* + H* → SiHCl3*, with no saddle by assumption", "times": "4/3", "note": "Many starts of SiHCl3* fell apart as they relaxed on the learned potential PET-MAD, so the simulation lets it split and rejoin with no saddle, beside any path that has one. DFT didn't test that.", "reaction_energy_eV": {"rev-vdW-DF2": 1.3, "r²SCAN+rVV10": 1.28, "optB88-vdW": 1.22, "RPBE": 1.13}}, {"step": "SiHCl3* → SiHCl3(g)", "times": "4/3", "rev-vdW-DF2": [0.39, 0.39, 12.4, 13.0, 13.1], "r²SCAN+rVV10": [0.52, 0.52, 11.0, 11.8, 12.3], "optB88-vdW": [0.43, 0.43, 12.1, 12.7, 13.0], "RPBE": [-0.53, 0.0, 13.0, 13.1, 13.1], "log10_prefactor": 16.4}, {"step": "CH3NCH2* → CH3NCH2(g)", "times": "13/3", "rev-vdW-DF2": [1.27, 1.27, 5.5, 7.7, 9.2], "r²SCAN+rVV10": [1.37, 1.37, 4.4, 6.8, 8.4], "optB88-vdW": [1.24, 1.24, 5.9, 8.0, 9.4], "RPBE": [0.24, 0.24, 13.0, 13.1, 13.1], "log10_prefactor": 18.8}, {"step": "2 RuSi(s) + Si* → Ru2Si3(s)", "reaction_energy_eV": {"rev-vdW-DF2": -0.74, "r²SCAN+rVV10": -0.75, "optB88-vdW": -0.87, "RPBE": -0.83}}, {"step": "2 H* → H2*", "times": "8", "rev-vdW-DF2": [0.1, 0.2, 10.9, 11.2, 11.5], "r²SCAN+rVV10": [0.07, 0.17, 11.2, 11.5, 11.7], "optB88-vdW": [0.12, 0.24, 10.4, 10.8, 11.2], "RPBE": [0.05, 0.16, 11.3, 11.6, 11.8], "bonds_at_the_saddle": "H–H 1.32 Å", "log10_prefactor": 12.9}, {"step": "H2* → H2(g)", "times": "8", "rev-vdW-DF2": [0.35, 0.35, 11.5, 12.1, 12.4], "r²SCAN+rVV10": [0.48, 0.48, 10.1, 10.9, 11.4], "optB88-vdW": [0.26, 0.26, 12.5, 12.8, 13.1], "RPBE": [0.13, 0.13, 13.0, 13.1, 13.1], "log10_prefactor": 15.1}]}]}, "competing_reactions": {"fastest_steps_of_each_reactant_and_ligand": {"RuCl2(CO)3*": [{"step": "RuCl2(CO)3* → RuCl(CO)3* + Cl*", "values": "as above"}, {"step": "RuCl2(CO)3* + Si* → RuCl(CO)3* + SiCl*", "rev-vdW-DF2": [-0.87, 0.4, 8.5, 9.2, 9.7], "r²SCAN+rVV10": [-1.03, 0.46, 7.8, 8.7, 9.3], "optB88-vdW": [-0.86, 0.37, 8.9, 9.5, 10.0], "RPBE": [-1.24, 0.41, 8.5, 9.2, 9.7], "bonds_at_the_saddle": "Ru–Cl 2.79 Å, Cl–Si 2.49 Å", "log10_prefactor": 12.8}, {"step": "RuCl2(CO)3* → RuCl2(CO)2* + CO*", "rev-vdW-DF2": [-0.83, 0.51, 7.1, 8.1, 8.8], "r²SCAN+rVV10": [-0.89, 0.48, 7.5, 8.4, 9.0], "optB88-vdW": [0.44, 7.8, 8.7, 9.3], "RPBE": [-0.83, 0.35, 8.8, 9.5, 9.9], "bonds_at_the_saddle": "Ru–C 2.57 Å", "log10_prefactor": 12.6}, {"step": "RuCl2(CO)3* → RuCl2(CO)3(g)", "rev-vdW-DF2": [3.15, 3.15, -14.6, -8.9, -4.9], "r²SCAN+rVV10": [3.37, 3.37, -17.0, -10.8, -6.5], "optB88-vdW": [3.1, 3.1, -14.0, -8.4, -4.5], "RPBE": [1.18, 1.18, 6.4, 8.4, 9.9], "log10_prefactor": 18.8}], "SiH3N(CH3)2*": [{"step": "SiH3N(CH3)2* → SiH2N(CH3)2* + H*, with no saddle by assumption", "values": "as above"}, {"step": "SiH3N(CH3)2* → SiH2N(CH3)2* + H*", "rev-vdW-DF2": [-0.07, 0.13, 12.0, 12.2, 12.3], "r²SCAN+rVV10": [-0.03, 0.17, 11.6, 11.9, 12.1], "optB88-vdW": [-0.1, 0.11, 12.3, 12.4, 12.5], "RPBE": [-0.06, 0.16, 11.8, 12.0, 12.1], "bonds_at_the_saddle": "Si–H 2.74 Å", "log10_prefactor": 13.4}, {"step": "SiH3N(CH3)2* → N(CH3)2* + SiH3*", "rev-vdW-DF2": [0.64, 1.11, 2.0, 4.0, 5.4], "r²SCAN+rVV10": [0.72, 1.15, 1.6, 3.6, 5.1], "optB88-vdW": [0.55, 1.02, 2.9, 4.8, 6.0], "RPBE": [0.62, 1.11, 2.0, 4.0, 5.4], "bonds_at_the_saddle": "N–Si 3.60 Å", "log10_prefactor": 13.7}, {"step": "SiH3N(CH3)2* → SiH3N(CH3)2(g)", "rev-vdW-DF2": [2.11, 2.11, -3.1, 0.7, 3.4], "r²SCAN+rVV10": [2.32, 2.32, -5.4, -1.2, 1.8], "optB88-vdW": [1.94, 1.94, -1.3, 2.2, 4.6], "RPBE": [0.89, 0.89, 10.0, 11.5, 12.5], "log10_prefactor": 19.3}], "CO*": [{"step": "CO* → CO(g)", "values": "as above"}, {"step": "CO* → C* + O*", "rev-vdW-DF2": [0.97, 2.82, -17.4, -12.3, -8.6], "r²SCAN+rVV10": [0.8, 2.87, -17.9, -12.6, -9.0], "optB88-vdW": [0.95, 2.78, -16.9, -11.9, -8.3], "RPBE": [1.68, 3.33, -22.9, -16.8, -12.5], "bonds_at_the_saddle": "C–O 1.84 Å", "log10_prefactor": 12.5}]}, "the_precursor_alone": {"about": "One dose and purge of the precursor on the clean face at 400 °C, in rev-vdW-DF2's simulation.", "gases_given_off_less_taken_up_per_nm2": {"CO(g)": 130, "RuCl2(CO)3(g)": -44, "Cl2(g)": 25, "SiCl4(g)": 7.5, "[RuCl2(CO)3]2(g)": -0.31, "RuCl3(g)": 0.032}, "left_on_each_nm2": {"Cl*": 8.2}, "doubt": "For its gases to leave at 400 °C, the model's crowding has to weaken their binding: Cl2's by at least 1.1 eV. On a real face they may stay, or react in another way.", "one_of_its_routes": "RuCl2(CO)3(g) → Ru(s) + Cl2(g) + 3 CO(g)", "steps": [{"step": "RuCl2(CO)3(g) → RuCl2(CO)3*", "values": "as above"}, {"step": "RuCl2(CO)3* → RuCl2(CO)2* + CO*", "values": "as above"}, {"step": "RuCl2(CO)2* → RuCl2(CO)* + CO*", "note": "In DFT further bonds parted beyond its top.", "rev-vdW-DF2": [0.02, 0.74, 5.3, 6.6, 7.6], "r²SCAN+rVV10": [-0.06, 4.7, 6.2, 7.2], "optB88-vdW": [0.02, 0.72, 5.5, 6.8, 7.7], "RPBE": [-0.31, 0.64, 6.2, 7.5, 8.3], "bonds_at_the_saddle": "Ru–C 2.99 Å", "log10_prefactor": 13.1}, {"step": "RuCl2(CO)* → RuCl2* + CO*", "rev-vdW-DF2": [-0.17, 0.99, 2.3, 4.1, 5.4], "r²SCAN+rVV10": [-0.16, 1.16, 0.5, 2.6, 4.1], "optB88-vdW": [-0.18, 0.99, 2.3, 4.1, 5.4], "RPBE": [-0.16, 1.12, 0.9, 2.9, 4.4], "bonds_at_the_saddle": "Ru–C 2.13 Å", "log10_prefactor": 12.8}, {"step": "RuCl2* → RuCl* + Cl*", "rev-vdW-DF2": [0.56, 3.4, 5.1, 6.3], "r²SCAN+rVV10": [0.65, 0.88, 3.9, 5.5, 6.7], "optB88-vdW": [0.55, 0.89, 3.7, 5.4, 6.6], "RPBE": [0.38, 0.87, 4.0, 5.6, 6.7], "bonds_at_the_saddle": "Ru–Cl 3.66 Å", "log10_prefactor": 13.2}, {"step": "RuCl* → Ru* + Cl*", "values": "as above"}, {"step": "CO* → CO(g)", "times": "3", "values": "as above"}, {"step": "2 Cl* → Cl2(g)", "note": "No minimum was found for Cl2*, whose pieces stand for it.", "rev-vdW-DF2": [3.25, 3.25, -19.3, -13.4, -9.3], "r²SCAN+rVV10": [3.52, 3.52, -22.2, -15.8, -11.3], "optB88-vdW": [3.24, 3.24, -19.2, -13.3, -9.2], "RPBE": [2.45, 2.45, -10.7, -6.3, -3.2], "log10_prefactor": 15.2}, {"step": "Ru* → Ru(s)", "values": "as above"}]}, "by_thermodynamics": {"about": "Each reactant's most favourable overall reaction by itself or with the film, whatever its rate, among the calculated solids and this network's gases, by rev-vdW-DF2's free energy at 300 °C.", "[RuCl2(CO)3]2": {"reaction": "4 RuSi(s) + [RuCl2(CO)3]2(g) → 3 SiO2(s) + 6 Ru(s) + 6 C(s) + SiCl4(g)", "electronic energy, and free energy at 200, 300 and 400 °C with each gas at 1 bar, in eV": {"rev-vdW-DF2": [-14.03, -12.64, -12.37, -12.09], "r²SCAN+rVV10": [-14.93, -13.54, -13.28, -12.99], "optB88-vdW": [-15.08, -13.7, -13.43, -13.15], "RPBE": [-10.57, -9.18, -8.91, -8.63]}, "agreement": "The functionals agree on the sign at 300 °C, where they differ by up to 4.52 eV, or 38% of its mean size."}, "SiH3N(CH3)2": {"reaction": "1/2 RuSi(s) + SiH3N(CH3)2(g) → 1/4 Ru2Si3(s) + 1/4 Si3N4(s) + 1/2 H2(g) + 2 CH4(g)", "electronic energy, and free energy at 200, 300 and 400 °C with each gas at 1 bar, in eV": {"rev-vdW-DF2": [-3.24, -3.9, -4.04, -4.17], "r²SCAN+rVV10": [-3.5, -4.17, -4.3, -4.44], "optB88-vdW": [-3.28, -3.95, -4.08, -4.22], "RPBE": [-3.0, -3.67, -3.81, -3.94]}, "agreement": "The functionals agree on the sign at 300 °C, where they differ by up to 0.49 eV, or 12% of its mean size."}}, "decomposition_in_the_gas": {"method": "Single points in Gaussian bases in our DFT code, on PBE0-D3(BJ) structures, for the single steps that a search with the learned potential OrbMol-v2 found likeliest. Saddles have transition-state theory's rates, and bonds that break without one a ceiling, from rejoining at every collision. The rates are for 10 Pa of the vapour in 100 Pa of N2, and are forward ones alone, so less is lost where the products rejoin. Surfaces, chains and routes of several steps aren't counted, and can be far faster. Against 5 measured rates of silanes' and aluminium alkyls' eliminations at high pressure, the rates were off by a mean factor of 18.1 in ωB97M-V, 19.8 in PBE0-D3(BJ) and 86.0 in r²SCAN-D4. As free-energy barriers, in ωB97M-V, 8 differences between them of over 0.2 eV (0.68 on average) were 29% off, and 100% had the right sign. So ωB97M-V missed our pass mark (tenfold, with differences under 50% off and 85% right in sign). No transition metal's rate was checked, nor the slowing at low pressure. These rates aren't in the simulation.", "[RuCl2(CO)3]2": {"fastest_at_400_°C": "Ru2Cl4(CO)6 → Ru2Cl4(CO)5 + CO", "doubts": ["Some of these results are doubtful; see the notes after them."], "log10 of a ceiling on the calculated channels' forward rate per second at 200, 300 and 400 °C": {"ωB97M-V": [6.9, 6.8, 6.8], "PBE0-D3(BJ)": [6.9, 6.8, 6.4], "r²SCAN-D4": [6.8, 6.8, 6.2], "ωB97M(2)": [6.9, 6.8, 6.8], "CCSD(T)": [6.9, 6.8, 6.8]}, "note": "The rate also counts the bridged molecule's own channels, which fade as it splits, so it can fall with temperature.", "notes_on_the_results": {"doubts": ["The splitting of Ru2Cl4(CO)6 isn't counted as decomposition. In ωB97M-V, under 0.1% of the formula units in 10 Pa are single RuCl2(CO)3 at 100 °C, and 6.03% at 400 °C. The total lacks their reactions with each other, and the oligomers' own channels, but for a neutral ligand's loss."]}}, "SiH3N(CH3)2": {"fastest_at_400_°C": "SiH3N(CH3)2 → SiHN(CH3)2 + H2", "log10 of the calculated channels' forward rate per second at 200, 300 and 400 °C": {"ωB97M-V": [-14.8, -9.8, -6.3], "PBE0-D3(BJ)": [-13.4, -8.7, -5.3], "r²SCAN-D4": [-12.9, -8.3, -4.9], "ωB97M(2)": [-15.8, -10.6, -7.0], "CCSD(T)": [-15.0, -10.0, -6.5]}}}}, "simulated_growth": {"about": "Simulated every 25 °C. Growth is the metal's atoms a nm² in the last cycle, and counts from 0.15. It's unlimited, as in chemical vapour deposition, if it's over 30 or if a dose of the precursor by itself still deposits over a quarter as much after 200 to 1,900 s of it, on the shared steps, which lack any traps or routes that this cycle's add. That deposit may then still be changing, by tenfold or more. What one reactant deposits otherwise is named at about that share, and etching is a net loss of the metal. Such rates assume an endless supply of gas. Self-limited growth needn't be saturated, since the cycle may clear the residues that stop a reactant by itself. A window is where growth is self-limited, the metal's share of the deposit is within 9 at.% of the film's, the precursor doesn't go on depositing with its residues, and no foreign solid is named. One is named only if it's favoured at the end of every dose (in unlimited growth, of the precursor's), among the elements and the incomplete set of compounds, nearly all binary, that were calculated. The face also has to hold over one atom a nm² of each of its foreign elements, even if only in whole ligands, so a solid may be favoured within a window too. Of several, the one that gains most for each of its atoms is named, though another may be more stable. Where the cycles swing, and no solid passes that test in all of them, one that passes it in over half of them is named. Wherever growth passed those tests as self-limited, up to five cycles were also run with the precursor's dose 100 times as long, and likewise with that of any co-reactant with Al or Zn. The precursor's part of a deposit is its metal, and that co-reactant's is all the rest. Unless that part was then under 4.5 atoms a nm², or under 7.5 times the usual growth, whole runs followed with the dose 10 and 100 times as long, and one that swings gives its mean. A rise from one length to the next is steep if each usual dose's length adds over 0.15 atoms a nm², and over a quarter of the usual growth. Growth doesn't count as self-limited where that part passes 45 atoms a nm² (80 for the precursor on a metal, with a co-reactant of Si or B, or with one of Al or Zn where the precursor alone deposits under 0.15) with or after a steep rise, even if it then levels off. Where the hundredfold dose gave under 45, but over 13.5 and over 22.5 times the usual growth, a dose 1,000 times as long was run too, which counts only if its own rise is steep. All those runs start from the clean face, which a longer dose can poison sooner, so a rise can be missed. The amounts are given up to 400 °C, and not for the further runs. All four functionals put every checked deposition from a halide, a carbonyl or RuO4 too far uphill, by about half of its enthalpy's mean size, so a lack of growth, or etching, may be false even where they agree.", "doubt": "Any metal from the precursor by itself grows at this compound face's rates, though it would soon cover the face, so such growth may be false. The precursor's carbon has no sink in the model's main runs, so any that stays shuts the face, and limits the growth by assumption. A lack of deposition by the precursor alone, or a window's upper end, is therefore no sign that it's stable. In the other limit, if its carbon can also become graphite with no barrier, which may be too easy, the precursor alone first goes on depositing at 300 °C in rev-vdW-DF2. Only bare C atoms and chains become graphite, so any other fragments can jam the face, and delay that by over 100 K. RuCl3 (which is assumed to be as volatile as RuI3) leaves as fast as its vapour pressure in the model allows at 400 to 525 °C in rev-vdW-DF2; 350 to 550 °C in r²SCAN+rVV10; 425 to 550 °C in optB88-vdW. That rate is an upper bound, and the pressure can be several powers of ten off, so any etching, onset or end of growth there is unsure. In rev-vdW-DF2 at 225 to 400 °C a dose converts or removes nearly all of the main solid in the one layer within reach, so with a deeper reach it might go on.", "rev-vdW-DF2": {"outcomes": {"50 to 100 °C": "no growth of RuSi, with solid C favoured", "125 to 200 °C": "self-limited growth, off the film's composition, with solid C favoured", "225 to 325 °C": "self-limited growth, off the film's composition, with solid C favoured; a dose converts or removes nearly all of the main solid within reach, so the amounts may depend on that assumed depth", "350 to 400 °C": "unlimited growth, off the film's composition, with solid C favoured; a dose converts or removes nearly all of the main solid within reach, so the amounts may depend on that assumed depth", "425 to 650 °C": "unlimited growth, off the film's composition, with solid C favoured"}, "°C": [100, 150, 200, 250, 300, 350, 400], "Ru in a cycle": [0.03, 1.4, 9.6, 12, 14, 33, 54], "Si in a cycle": [0.045, 2.0, 14, 18, 21, 50, 81], "Ru from the precursor alone, with no sink for its carbon": [0, 0, 0.027, 0.028, 0.59, 5.2, 28], "Ru from the precursor alone, if its residues can form solids, and its carbon graphite, with no barrier": [0, 0, 0.027, 0.028, 0.59, 5.2, 28], "atoms a nm² in a cycle with longer doses of [RuCl2(CO)3]2": {"125 °C": {"times as long": [1, 10, 100], "Ru": [0.17, 1.5, 5.3], "Si": [0.26, 2.3, 2.2]}}, "earlier_cycles_that_did_grow_where_the_last_doesn't,_if_ten_or_more": {"100 °C": 23}, "C left in broken ligands by its first dose": [0, 0, 0, 0, 0, 0, 0], "at_100_°C_where_the_cycles_give_no_growth": {"left_on_each_nm2": {"Si*": 14, "CH3NC*": 8.2, "SiN(CH3)2*": 0.22}}}, "r²SCAN+rVV10": {"outcomes": {"50 to 125 °C": "no growth of RuSi, with solid C favoured", "150 to 175 °C": "self-limited growth, off the film's composition, with solid C favoured", "200 °C": "self-limited growth, off the film's composition, with solid C favoured; a dose converts or removes nearly all of the main solid within reach, so the amounts may depend on that assumed depth", "225 °C": "self-limited growth, off the film's composition, with solid C favoured", "250 to 375 °C": "self-limited growth, off the film's composition, with solid C favoured; a dose converts or removes nearly all of the main solid within reach, so the amounts may depend on that assumed depth", "400 to 450 °C": "unlimited growth, off the film's composition, with solid C favoured; a dose converts or removes nearly all of the main solid within reach, so the amounts may depend on that assumed depth", "475 to 650 °C": "unlimited growth, off the film's composition, with solid C favoured"}, "°C": [100, 150, 200, 250, 300, 350, 400], "Ru in a cycle": [0.11, 0.67, 5.6, 11, 12, 16, 43], "Si in a cycle": [0.15, 0.27, 8.2, 17, 18, 23, 65], "Ru from the precursor alone, with no sink for its carbon": [0.0099, 0, 0, 0.018, 0.17, 2.1, 10], "Ru from the precursor alone, if its residues can form solids, and its carbon graphite, with no barrier": [0.0099, 0, 0, 0.018, 0.17, 2.1, 10], "atoms a nm² in a cycle with longer doses of [RuCl2(CO)3]2": {"150 °C": {"times as long": [1, 10, 100], "Ru": [0.67, 5.5, 5.5], "Si": [0.27, 0.26, 0.31]}, "375 °C": {"times as long": [1, 10, 100], "Ru": [22, 59, 230], "Si": [33, 89, 350]}}, "still_changing_in_the_last_cycle": "100 °C", "C left in broken ligands by its first dose": [0, 0, 0, 0, 0, 0, 0], "at_125_°C_where_the_cycles_give_no_growth": {"left_on_each_nm2": {"CH3NC*": 8.2, "SiN(CH3)2*": 4.5}}}, "optB88-vdW": {"outcomes": {"50 to 100 °C": "no growth of RuSi, with solid C favoured", "125 to 225 °C": "self-limited growth, off the film's composition, with solid C favoured", "250 to 300 °C": "self-limited growth, off the film's composition, with solid C favoured; a dose converts or removes nearly all of the main solid within reach, so the amounts may depend on that assumed depth", "325 to 425 °C": "unlimited growth, off the film's composition, with solid C favoured; a dose converts or removes nearly all of the main solid within reach, so the amounts may depend on that assumed depth", "450 to 650 °C": "unlimited growth, off the film's composition, with solid C favoured"}, "°C": [100, 150, 200, 250, 300, 350, 400], "Ru in a cycle": [0.05, 1.9, 6.9, 12, 19, 44, 58], "Si in a cycle": [0.075, 2.8, 10, 18, 29, 66, 88], "Ru from the precursor alone, with no sink for its carbon": [0, 0.012, 0.023, 0.029, 0.52, 4.5, 23], "Ru from the precursor alone, if its residues can form solids, and its carbon graphite, with no barrier": [0, 0.012, 0.023, 0.029, 0.52, 4.5, 23], "atoms a nm² in a cycle with longer doses of [RuCl2(CO)3]2": {"125 °C": {"times as long": [1, 10, 100], "Ru": [0.28, 3.0, 4.7], "Si": [0.43, 4.4, 7.0]}}, "earlier_cycles_that_did_grow_where_the_last_doesn't,_if_ten_or_more": {"100 °C": 38}, "C left in broken ligands by its first dose": [0, 0, 0, 0, 0, 0, 0], "at_100_°C_where_the_cycles_give_no_growth": {"left_on_each_nm2": {"Si*": 10, "CH3NC*": 8.2, "SiN(CH3)2*": 0.74}, "most_limiting_step": "The face is still slowly filling with C, of which the doses remove less than they bring."}}, "RPBE": {"outcomes": {"50 °C": "no growth of RuSi", "75 °C": "self-limited growth, off the film's composition", "100 to 125 °C": "self-limited growth, off the film's composition, with solid C favoured", "150 to 225 °C": "self-limited growth, off the film's composition", "250 °C": "self-limited growth, with solid C favoured; a dose converts or removes nearly all of the main solid within reach, so the amounts may depend on that assumed depth", "275 to 325 °C": "self-limited growth, off the film's composition, with solid C favoured; a dose converts or removes nearly all of the main solid within reach, so the amounts may depend on that assumed depth", "350 to 500 °C": "unlimited growth, off the film's composition, with solid C favoured; a dose converts or removes nearly all of the main solid within reach, so the amounts may depend on that assumed depth", "525 to 650 °C": "unlimited growth, off the film's composition, with solid C favoured"}, "°C": [100, 150, 200, 250, 300, 350, 400], "Ru in a cycle": [2.2, 10, 11, 9.6, 10, 5.7, 15], "Si in a cycle": [0, 0.056, 1.2, 12, 16, 8.6, 22], "Ru from the precursor alone, with no sink for its carbon": [0.011, 0.009, 0.057, 0.23, 0.95, 2.7, 8.5], "Ru from the precursor alone, if its residues can form solids, and its carbon graphite, with no barrier": [0.011, 0.009, 0.057, 0.23, 0.95, 2.7, 8.5], "atoms a nm² in a cycle with longer doses of [RuCl2(CO)3]2": {"75 °C": {"times as long": [1, 10, 100], "Ru": [0.32, 0.92, 5.0]}, "275 °C, where a longer dose's amounts are still changing": {"times as long": [1, 10, 100], "Ru": [10, 14, 45], "Si": [15, 21, 19]}, "300 °C, where a longer dose's amounts are still changing": {"times as long": [1, 10, 100], "Ru": [10, 9.6, 5.5], "Si": [16, 14, 5.4]}, "325 °C": {"times as long": [1, 10, 100], "Ru": [9.3, 5.5, 8.8], "Si": [14, 7.4, 13]}}, "still_changing_in_the_last_cycle": "300 to 350 °C", "C left in broken ligands by its first dose": [0, 0, 0, 0, 0, 0, 0], "at_50_°C_where_the_cycles_give_no_growth": {"left_on_each_nm2": {"SiN(CH3)2*": 4.5, "RuCl2*": 1.9, "RuCl(CO)*": 1.4, "RuCl*": 0.32}}}, "rev-vdW-DF2, if every adsorbate crowds every other": {"50 to 100 °C": "no growth of RuSi", "125 to 150 °C": "no growth of RuSi, with solid C favoured", "175 to 225 °C": "self-limited growth, off the film's composition, with solid C favoured", "250 °C": "self-limited growth, with solid C favoured", "275 to 325 °C": "self-limited growth, off the film's composition, with solid C favoured; a dose converts or removes nearly all of the main solid within reach, so the amounts may depend on that assumed depth", "350 to 400 °C": "unlimited growth, off the film's composition, with solid C favoured; a dose converts or removes nearly all of the main solid within reach, so the amounts may depend on that assumed depth", "425 to 450 °C": "unlimited growth, off the film's composition; a dose converts or removes nearly all of the main solid within reach, so the amounts may depend on that assumed depth", "475 to 650 °C": "unlimited growth, off the film's composition"}, "rev-vdW-DF2, if a metal atom can join or leave the film with one halogen, as at a kink": {"50 to 100 °C": "no growth of RuSi, with solid C favoured", "125 to 175 °C": "self-limited growth, off the film's composition, with solid C favoured", "200 to 300 °C": "self-limited growth, off the film's composition, with solid C favoured; a dose converts or removes nearly all of the main solid within reach, so the amounts may depend on that assumed depth", "325 to 350 °C": "unlimited growth, off the film's composition, with solid C favoured; a dose converts or removes nearly all of the main solid within reach, so the amounts may depend on that assumed depth", "375 to 650 °C": "unlimited growth, off the film's composition, with solid C favoured"}}, "one_simulated_cycle": {"about": "Cycle 100 of rev-vdW-DF2's simulation at 225 °C, on each nm². Only the largest amounts are given.", "doses": [{"dose": "[RuCl2(CO)3]2", "gases_given_off_less_taken_up": {"CO(g)": 34, "RuCl2(CO)3(g)": -9.7, "SiCl2(g)": 2.4, "SiHCl3(g)": 1.5, "[RuCl2(CO)3]2(g)": -0.9, "HCl(g)": 0.38, "C2H2(g)": 0.14}, "left_after_its_purge": {"SiCl3*": 3.3, "CHC*": 2.9, "RuCl3*": 0.98, "CH3NC*": 0.64, "CH2C*": 0.38, "C2*": 0.35}, "change_in_solids": {"RuSi(s)": 15, "Ru2Si3(s)": -3.0, "Ru4Si3(s)": 0.24, "Ru(s)": 0.057}}, {"dose": "SiH3N(CH3)2", "gases_given_off_less_taken_up": {"H2(g)": 50, "SiH3N(CH3)2(g)": -26, "CH3NCH2(g)": 25, "SiHCl3(g)": 3.3, "SiCl2(g)": 1.3, "HCN(g)": 0.6, "C2H2(g)": 0.18}, "left_after_its_purge": {"Si*": 14, "CH2C*": 2.1, "CHC*": 1.6, "CH3NC*": 0.67, "C2*": 0.1}, "change_in_solids": {"RuSi(s)": -15, "Ru2Si3(s)": 8.7, "Ru4Si3(s)": -0.24, "Ru(s)": -0.057}}]}, "simulated_window_up_to_400_°C": {"rev-vdW-DF2": "none", "r²SCAN+rVV10": "none", "optB88-vdW": "none", "RPBE": "none", "agreement": "No functional has one.", "rev-vdW-DF2, if every adsorbate crowds every other": "none", "rev-vdW-DF2, if a metal atom can join or leave the film with one halogen, as at a kink": "none", "self-limited growth, without the window's other conditions": {"rev-vdW-DF2": "125 to 325 °C", "r²SCAN+rVV10": "150 to 375 °C", "optB88-vdW": "125 to 300 °C", "RPBE": "75 to 325 °C"}}}